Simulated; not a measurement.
{"formula": "BaTh2NpN5", "space_group": "Immm", "property": "effective masses", "method": {"name": "r²SCAN without spin–orbit coupling or phonons, as the bare bands' conductivity masses, averaged over each edge's carriers at 300 K", "program": "The DFT code and BoltzTraP2 26.3.1", "known_error": "We have no test on magnets or on f bands, whose masses depend strongly on the functional."}, "notes": ["A carrier's mass is the harmonic mean over directions.", "The distance to the next band is the least at one k-point, among the states within 0.1 eV of the edge.", "The masses are averaged over magnetic domains.", "The moments are held in their order, which a real crystal may have lost at 300 K. Another order, even of nearly the same energy, can halve or double a heavy mass.", "In reality an actinide's 5f bands are much changed by spin–orbit coupling and by correlation, which are left out, so the figures for any edge that is made of them are only a rough guide.", "The remaining notes are on the crystal's structure and ground state.", "A partly filled 5f shell has several states in r²SCAN, and a calculation can end in one that is up to 0.1 eV per atom above the lowest, with another gap and another ranking of the magnetic orders.", "The ground state's moments on neptunium are the spins alone, without the orbital moments that spin–orbit coupling brings. The real moments on neptunium, and their order, may be quite different, or they may vanish.", "r²SCAN puts the filled 5f levels of neptunium too high and the empty ones too low, so the real gap may be much wider than r²SCAN's.", "With spin–orbit coupling a gap in r²SCAN is usually too narrow, so it needn't be nearer the real one than the gap without.", "r²SCAN can choose the wrong magnetic order, or give one to a crystal that really has none."], "caution": "Some of these results are doubtful; see the notes after them.", "structure": {"cell": {"a": 4.121, "b": 6.256, "c": 12.275}, "sites": [["Ba", "2a", 0, 0, 0], ["Th", "4j", 0.5, 0, 0.2804], ["Np", "2c", 0.5, 0.5, 0], ["N", "2d", 0.5, 0, 0.5], ["N", "8l", 0, 0.229, 0.3516]], "relaxed_in": "r²SCAN", "starting_structure": "a calculated one from the Alexandria database"}, "values": {"electron_mass_mₑ": 0.55, "electron_masses_by_direction_mₑ": {"along c": 0.27, "along b": 1.1, "along a": 1.2}, "electron_density_of_states_mass_mₑ": 0.98, "effective_density_of_conduction_states_at_300_K_per_cm3": 2.4e+19, "distance_to_the_next_conduction_band_of_its_spin_eV": 0.25, "hole_mass_mₑ": 1.9, "hole_masses_by_direction_mₑ": {"along c": 0.92, "along a": 3.1, "along b": 6.1}, "hole_density_of_states_mass_mₑ": 3.1, "effective_density_of_valence_states_at_300_K_per_cm3": 1.4e+20, "distance_to_the_next_valence_band_of_its_spin_eV": 1.12}, "ground_state": {"method": "r²SCAN", "program": "dft", "energy_above_hull_meV_per_atom": 22, "magnetic_order": "antiferromagnetic"}, "notes_on_the_results": {"notes": ["Spin–orbit coupling, which is left out, takes much of r²SCAN's gap, so the real masses may be far from these, and even several times lighter.", "The gap of these bands, 0.11 eV, is well under HSE06's, 1.53, so a light band's mass is probably too light.", "The magnetic cell is twice as large as the crystal's primitive cell. That folds the bands, so the next band can be the same one, brought from another wavevector."]}, "run_times": {"this_property": ["r²SCAN single point with band energies, 7 runs (18 atoms, 180 k-points, spin-polarised): from 27 s (bands at 55 k-points) to 2.3 min (bands at 275 k-points) on 16 vCPUs, summing to 7.2 min.", "BoltzTraP2, band interpolation and Boltzmann transport (18 atoms, 6 bands, 724 irreducible k-points): 28 s on 4 vCPUs (Intel Xeon).", "Together these used 1.9 vCPU-hours."]}}